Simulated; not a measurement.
{"formula": "URu2Si2", "space_group": "I4/mmm", "property": "relaxed structure and ground state", "method": {"name": "PBE+D3", "program": "dft", "in_general": "The crystal is relaxed with density functional theory in a plane-wave PAW code, using PBE+D3, with spin. That is PBE, a GGA functional, with the D3(BJ) correction for dispersion forces. DFT starts from a learned potential's guess (PET-MAD or PET-OMat) where that lies near the starting structure, and from the starting structure too where the guess goes far. A few collinear magnetic orders are tried wherever a moment survives, and the relaxation keeps the starting symmetry unless such an order lowers it. All this is at 0 K, for perfectly ordered crystals, without zero-point energy, spin–orbit coupling or a Hubbard U.", "caveats": ["The moments on uranium are the spins alone, without the orbital moment, which opposes the spin and is usually as large or larger. The real moments on uranium, and their order, may be quite different, and in many such metals they vanish.", "Spin–orbit coupling, which is left out, splits the 5f bands of uranium, and DFT can miss strong correlation in them, so the real states at the Fermi level may be quite different."]}, "notes": ["The moments on uranium are the spins alone, without the orbital moment, which opposes the spin and is usually as large or larger. The real moments on uranium, and their order, may be quite different, and in many such metals they vanish.", "Uranium has no stable isotope, so this crystal is radioactive."], "values": {"volume_Å3_per_atom": 15.99, "density_g_per_cm3": 10.31, "formation_energy_eV_per_atom": -0.668, "band_gap_eV": 0.0, "magnetic_order": "antiferromagnetic", "net_spin_moment_μB_per_formula_unit": 0.0, "largest_atomic_spin_moment_μB": 1.72}, "structure": {"cell": {"a": 4.109, "c": 9.469}, "sites": [["U", "2a", 0, 0, 0], ["Ru", "4d", 0, 0.5, 0.25], ["Si", "4e", 0, 0, 0.3746]], "relaxed_in": "PBE+D3", "starting_structure": "a measured one from the Crystallography Open Database", "before_relaxation": {"space_group": "I4/mmm", "cell": {"a": 4.13, "c": 9.6}, "sites": [["U", "2a", 0, 0, 0], ["Ru", "4d", 0, 0.5, 0.25], ["Si", "4e", 0, 0, 0.371]]}}, "measured": ["Measured at an unlisted temperature: a = 4.130 Å and c = 9.600 Å (Burlet et al., Journal of Magnetism and Magnetic Materials 108, 202, 1992; COD 1539916). The relaxed volume is 2.4% smaller. In the measured cell, the relaxed fractional coordinates put every atom within 0.04 Å of its measured place. One Si atom's nearest Si in the measured crystal lies at 2.48 Å, and in the relaxed one those two lie 2.37 Å apart. Either the calculation or the measurement may be at fault, since published coordinates are often much less sure than the cell."], "notes_on_the_results": {"notes": ["Relaxed URu₂Si₂: space group I4/mmm, 5 atoms in the primitive cell, 15.99 Å³ per atom, 10.31 g/cm³", "Neighbours: U has 8 Ru at 3.13 Å and 8 Si at 3.14 Å [2 more Si at 3.55 Å]. Ru has 4 Si at 2.37 Å, 4 Ru at 2.91 Å and 4 U at 3.13 Å. Si has 4 Ru at 2.37 Å, 1 Si at 2.37 Å and 4 U at 3.14 Å [1 more U at 3.55 Å].", "Formation energy: −0.668 eV per atom, from α-U (space group Cmcm), hcp Ru (space group P6_3/mmc) and Si (space group Fd-3m).", "Magnetism: antiferromagnetic, with no net moment. Spins are opposed in all of the U–U pairs at 4.11 Å and in half at 5.55 Å. The spins form alternating (110) layers, 2.9 Å apart. The moments within atomic spheres, whose radii are about 0.4 of each atom's shortest bond and so grow with it, are U ±1.72 μB.", "This is the lowest state found from five collinear starts. On the structure relaxed from parallel spins, rougher runs with fewer k-points give the states these energies in meV per U, by the share of U–U pairs that are opposed: this order (all at 4.11 Å and half at 5.56 Å), −13.2; parallel, 0; half at 4.11 Å and half at 5.56 Å, +7.0; none at 4.11 Å and all at 5.56 Å, +94. With each relaxed and with the full k-points, this state lies 17.7 meV per U below parallel spins. The list leaves out the state without moments, which lies at +116.", "Band gap (PBE+D3): none, so it is a metal. The density of states at the Fermi level, averaged over about 0.1 eV, is 0.96 per eV per atom. Spin–orbit coupling, which is left out, splits the 5f bands of uranium, and DFT can miss strong correlation in them, so the real states at the Fermi level may be quite different."]}, "run_times": {"this_calculation": ["PBE+D3 single point, 12 runs: from 2 s (5 atoms, 400 k-points, light settings) to 63 s (10 atoms, 576 k-points, spin-polarised) on 4 vCPUs, summing to 4.1 min.", "PBE+D3 relaxation (5 atoms, 512 k-points, spin-polarised, 5 steps): 33 s on 4 vCPUs (AMD EPYC).", "PBE+D3 relaxation (10 atoms, 240 k-points, spin-polarised, 4 steps): 31 s on 16 vCPUs (Intel Xeon).", "PBE+D3 single point with band energies (10 atoms, 576 k-points, bands at 240 k-points, spin-polarised): 23 s on 16 vCPUs (AMD EPYC).", "s-dftd3, D3 dispersion energies at several volumes (5 atoms): 2 s on 4 vCPUs (Intel Xeon).", "Together these used 33 vCPU-minutes."]}}